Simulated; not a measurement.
{"formula": "TaPd6Sn", "space_group": "P4/mmm", "property": "plasma frequency and Fermi velocity", "method": {"name": "r²SCAN", "program": "The DFT code and BoltzTraP2 26.3.1", "known_error": "In our tests on 28 metals, its plasma frequencies missed the measured ones by 13% in the median and were mostly too high, most of all in the magnets Fe and FeSn, at 1.7 and 2.6 times the measured."}, "notes": ["BoltzTraP2 interpolated the bands from 165 irreducible k-points. The sums over the Fermi surface are at 300 K, without spin–orbit coupling. The plasma frequency is Drude's, unscreened. All electrons are taken to have one mean free path λ, which isn't calculated. Correlations that make electrons heavier are left out."], "values": {"plasma_frequency_eV": 3.05, "rms_fermi_velocity_1e5_m_per_s": 3.59, "resistivity_times_mean_free_path_1e-16_ohm_m2": 21.1, "lowest_plasma_frequency_eV": 3.04, "highest_plasma_frequency_eV": 3.08, "resistivity_times_mean_free_path_along_best_axis_1e-16_ohm_m2": 20.4, "resistivity_times_mean_free_path_along_worst_axis_1e-16_ohm_m2": 21.5}, "structure": {"cell": {"a": 3.961, "c": 7.97}, "sites": [["Ta", "1a", 0, 0, 0], ["Pd", "1c", 0.5, 0.5, 0], ["Pd", "1d", 0.5, 0.5, 0.5], ["Pd", "4i", 0, 0.5, 0.2379], ["Sn", "1b", 0, 0, 0.5]], "relaxed_in": "r²SCAN", "starting_structure": "a calculated one from the Alexandria database"}, "ground_state": {"method": "r²SCAN", "program": "dft", "energy_above_hull_meV_per_atom": 14, "magnetic_order": "none"}, "notes_on_the_results": {"notes": ["The plasma frequency is 3.04 eV in the ab plane and 3.08 along c, with a root mean square of 3.05. On their own k-mesh, these sums have 0.43 states per eV and atom at the Fermi level.", "The resistivity times λ is 21.5 × 10⁻¹⁶ Ω m² in the ab plane and 20.4 along c, with a harmonic mean of 21.1."]}, "run_times": {"this_property": ["r²SCAN single point with band energies, 2 runs (8 atoms, 384 k-points): 17 s (bands at 72 k-points) and 24 s (bands at 165 k-points) on 4 vCPUs (AMD EPYC).", "r²SCAN single point with band energies (8 atoms, 384 k-points, bands at 320 k-points): 10 s on 16 vCPUs (AMD EPYC).", "BoltzTraP2, band interpolation and Boltzmann transport, 2 runs (8 atoms, 4 bands): 4 s (72 irreducible k-points) and 4 s (165 irreducible k-points) on 4 vCPUs (AMD EPYC).", "Together these used 5.9 vCPU-minutes."]}}